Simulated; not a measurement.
{"defect": "a vacancy of In", "place": "1.5 Å into the InP from interface 2, the lower cation-terminated (001) face of InP under HfO₂", "stack": "HfO₂ on In-terminated InP(001)", "series": ["the In vacancy in a stack of HfO₂ on In-terminated InP(001), by its depth at interface 2, the lower cation-terminated (001) face of InP under HfO₂"], "model": "The clean cell has 221 atoms and is 11.8 × 11.8 Å in the plane. It repeats 16 Å of InP and 12 Å of amorphous HfO₂, with no vacuum. The cell is a periodic stack of 16 Å of InP(001), at its own r²SCAN lattice in the plane, and 12 Å of amorphous HfO₂, of about 9.7 g/cm³. The channel's two faces have 36 In–O and 2 In–H bonds. Two of the crystal's own bonds beside them have opened. The film has just enough oxygen to close every shell. The learned potentials NEP89 and PET-MAD melted the film and cooled it over about 160 ps, with restraints that kept the faces' chosen bonds, the layers and a small dipole, and kept it from crystallising. It was chosen from several such quenches for a clean gap and a weak field in the channel, in r²SCAN. r²SCAN made and undid 24 defects in it, to let it settle, and relaxed its atoms and its period. A real interface has many local structures, and this is only one model.", "method": "Plane-wave PAW DFT in our DFT code, with waves that fade out about a cutoff of 510 eV and end at 561, the one k-point (¼, ¼, ¼) and 0.01 eV of Gaussian smearing. The meta-GGA r²SCAN and the screened hybrid HSE06 each relaxed all the atoms, at a fixed lattice. The learned potential PET-MAD, which knows no charge, relaxed 80 starts near this site and proposed 34 forms. Rough neutral single points, and then the relaxed states' orbitals, suggested which charges could be stable with the Fermi level between about -1.5 and 2.9 eV on HSE06's scale below. No charge past ±4 was tried, nor past ±2 in a cell that differs from the clean one only by an O atom or an added H. r²SCAN relaxed the likeliest forms, and some that were built by rule, with the charge +3, +2, +1, 0, −1, −2 or −3. In each charge that it held, it also relaxed any new form among the lowest two that another learned potential found from those forms and 32 or more distortions. That search had two rounds, whose starts and forms are counted together, repeats included. The second had more and other distortions, and handed up to twice as many forms to r²SCAN. HSE06 relaxed the lowest of them and further starts, with the charge +3, +2, +1, 0, −1, −2 or −3. Each charge's lowest state was then solved again, in every functional, with a free spin and a search for lower electronic states. A charge counts only if it stays at the defect. Its periodic images are removed by this study's own solution of Komsa and Pasquarello's model, with a Gaussian charge and a fitted dipole between layers of calculated permittivity, lined up at the far atoms. As a check, HSE06 relaxed each state again in a cell of twice the area, without that search. A layer's band edges are calculated apart, in the same functional on a k-mesh, and lined up by the potential at its inner atoms. They are the bulk material's, and lack a thin layer's confinement, though a monolayer's are those of the lone sheet. A crystal's have r²SCAN's shift from spin–orbit coupling, which nothing else has, and a glass's lie in the tails of its bands. No energy has vibrations or temperature.", "known_errors": "Against 10 measured levels of dangling bonds at Si and SiC under SiO₂, HSE06 was 0.58 eV off on average (28% of the gap). That failed our check, as it did no better between like cases than predicting no change. On Si its +1/0 levels were on average 0.31 eV too low (28%), and its 0/−1 levels 0.13 eV too high (12%). On SiC those of a C adatom over a second-layer C, which may not be the measured centre, were 2.01 eV too high (62%). Against 46 measured levels of main-group defects in bulk crystals, placed in the middle of such stacks' channels, HSE06 gave a value for 43, and was 0.13 eV off on average (7% of the gap). That missed our marks, but beat predicting no change between like cases. Against 24 measured levels of transition metals placed likewise, HSE06 was 0.18 eV off on average (13% of the gap). That passed our check. Against 9 measured levels in insulators, which are less surely assigned, HSE06 gave a value for 7, and was 0.54 eV off on average (8% of the insulator's calculated gap), mostly too low. That missed our marks, but beat predicting no change between like cases. Against 36 measured valence offsets at insulators, HSE06 was 0.73 eV off on average (36% of their size), mostly too low. That missed our marks, but beat predicting no change between like cases. HSE06's isotropic hyperfine couplings were a median of 22% from 9 measured ones. That missed our marks, but beat predicting no change between like cases. This stack's HSE06 barrier for holes from InP into amorphous HfO₂, as a mean over its interfaces, is 0.15 eV (8%) under one laboratory's measurement. This stack's HSE06 barrier for electrons from the valence edge of InP into amorphous HfO₂, as a mean over its interfaces, is 0.01 eV (0%) over one laboratory's measurement. A 4×4 k-mesh moved r²SCAN's formation energies of seven defects by up to 0.03 eV (about 1%) in a stack on Si that is 12 Å wide, and a Si vacancy's by 0.18 eV (about 5%) in one of 11 Å. The search for forms had one round unless the method says two, and it can miss a lower one, above all in a glass. After one round, a harder search put some charge over 0.1 eV lower in r²SCAN in 18 of 70 random defects, by 0.55 eV on average (19% of those formation energies) and up to 1.3. After two, a third round did so in 8 of 50 others, by 0.47 eV on average (23% of those formation energies) and up to 1.0. A state with fewer than two unpaired electrons had our DFT code's light search for lower electronic states, and its standard one lowered none of 180 such states. In 139 defects, VASP's r²SCAN levels on the same structures differed by 0.02 eV on average (0.8% of the first layer's HSE06 gap).", "notes": ["In HSE06's charge +3, +2, +1, 0 and −1 a neighbouring P has moved into the vacant site and left its own, which makes another defect. So a level between such a charge and another joins two different defects.", "In HSE06 these atoms have left their sites in the clean stack, by up to 1.6 Å: in charge +3 and +2, O105. The energies and levels of such a charge include that rearrangement.", "In charge −2 and −3 the atoms ended in different forms in HSE06 and r²SCAN, so part of their difference is one of structure.", "In HSE06's charge +3, +2 and +1 one of the stack's own H atoms has left its bond (In6–H110), which makes another defect. Its energy and levels include that reaction.", "At a level outside the gap of InP, one of the two charges would in time give its carrier to those bands. It stays at the defect here, since this thin cell's gap is wider or its own atoms hold it."], "conventions": "Edges, levels and orbitals count from each functional's own valence edge of InP, where that layer comes nearest to the defect. A formation energy has the Fermi level there, and exchanges atoms with tetragonal In. A solid element has its r²SCAN structure, a dense k-mesh, and no spin unless it's Cr, Mn, Fe, Co or Ni. A hybrid's energy for a metal is a doubtful zero, as the program often warned there of an unstable state, and its search lowered Co and Ni by 0.1 to 0.3 eV an atom. Atoms keep their numbers in the clean stack. The near atoms' places count from the defect's centre, with z across the layers. Each is at its periodic image nearest that, so a bond may cross the cell's edge. An IAO charge is an atom's charge in our DFT code's intrinsic atomic orbitals. A distortion includes any shift of whole layers against each other, which so small a cell can exaggerate.", "band_edges_eV": {"r²SCAN": {"InP": {"valence": 0.0, "conduction": 1.0}, "amorphous HfO₂": {"valence": -1.09, "conduction": 3.35}}, "G₀W₀ from HSE06, in the bulk crystal, on HSE06's scale, with no like correction to the defect's levels": {"known_error": "G₀W₀'s edges aren't shown to be better than the hybrids'. It has no vertex terms or vibrations, its gap of Si is 1.41 eV, or 26% over the 1.12 measured at room temperature, and a start from r²SCAN made seven crystals' gaps 6 to 15% narrower.", "InP": {"valence": -0.57, "conduction": 0.9}}}, "lowest held charges as the Fermi level rises through the gap of InP": {"r²SCAN": ["+3", "+1"]}, "charge_transition_levels": [{"charges": "+3/+2", "eV": {"r²SCAN": 1.07}, "against InP": {"over the conduction edge": ["HSE06", "r²SCAN"], "in the gap": ["HISS", "TASK"]}}, {"charges": "+3/+1", "eV": {"r²SCAN": 0.69}, "against InP": {"in the gap": ["HSE06", "HISS", "TASK", "r²SCAN"]}}, {"charges": "+2/+1", "eV": {"r²SCAN": 0.3}, "against InP": {"in the gap": ["HSE06", "HISS", "TASK", "r²SCAN"]}}, {"charges": "+1/0", "eV": {"r²SCAN": 1.72}, "against InP": {"over the conduction edge": ["HSE06", "HISS", "TASK", "r²SCAN"]}}, {"charges": "+1/−3", "eV": {"r²SCAN": 1.25}, "against InP": {"over the conduction edge": ["HSE06", "HISS", "r²SCAN"], "in the gap": ["TASK"]}}, {"charges": "0/−1", "against InP": {"in the gap": ["HSE06", "HISS", "TASK"], "over the conduction edge": ["r²SCAN"]}}, {"charges": "−1/−2", "eV": {"r²SCAN": 1.69}, "against InP": {"over the conduction edge": ["HSE06", "HISS", "TASK", "r²SCAN"]}}, {"charges": "−2/−3", "eV": {"r²SCAN": 0.55}, "against InP": {"in the gap": ["HSE06", "HISS", "TASK", "r²SCAN"]}}], "U = E(q+1) + E(q−1) − 2E(q), in eV, by q": {"+2": {"r²SCAN": -0.77}, "+1": {"r²SCAN": 1.42}, "0": {"r²SCAN": -0.67}, "−1": {"r²SCAN": 0.65}, "−2": {"r²SCAN": -1.15}}, "charge_states": [{"charge": "+3", "formation_energy_eV": {"r²SCAN": -1.25}, "higher_forms_without_the_electronic_search": {"r²SCAN": [{"eV_higher": 0.97, "net_spin_moment_mu_B": 0, "new_bonds_angstrom": {"In1–O141": 2.23, "In7–O190": 2.32, "P10–P11": 2.26, "P10–O102": 1.61, "P10–O105": 1.61}, "broken_bonds_angstrom": {"In1–O105": 3.12, "In5–P10": 4.59, "In7–O102": 2.68, "P10–In18": 4.08, "P10–In21": 3.44, "O109–Hf169": 3.67, "O109–Hf197": 4.1, "O120–Hf144": 3.61, "O141–Hf219": 3.33, "Hf142–O164": 3.21}}, {"eV_higher": 1.04, "net_spin_moment_mu_B": 0, "new_bonds_angstrom": {"In1–O141": 2.25, "In7–O190": 2.26, "P10–O102": 1.56, "P10–O105": 1.57, "P10–O109": 1.63, "P11–Hf184": 3.2}, "broken_bonds_angstrom": {"In1–O105": 3.36, "In4–O190": 2.74, "In5–P10": 3.49, "In7–O102": 2.93, "P10–In18": 3.78, "O105–Hf184": 3.2, "O109–Hf169": 3.44, "O109–Hf197": 3.86, "O120–Hf144": 3.42, "O141–Hf219": 3.3, "Hf142–O164": 2.87}}, {"eV_higher": 1.31, "net_spin_moment_mu_B": 0, "new_bonds_angstrom": {"In1–O141": 2.26, "In7–O190": 2.32, "P10–O102": 1.58, "P10–O105": 1.57, "P10–O109": 1.67, "In21–O105": 2.24}, "broken_bonds_angstrom": {"In1–O105": 5.11, "In5–P10": 3.56, "In7–O102": 2.99, "P10–In18": 3.31, "P10–In21": 3.45, "O105–Hf184": 5.13, "O105–Hf205": 4.03, "O109–Hf169": 3.47, "O109–Hf197": 3.94, "O120–Hf144": 3.5, "O141–Hf219": 3.29, "Hf142–O164": 3.08}}]}}, {"charge": "+2", "formation_energy_eV": {"r²SCAN": -0.18}, "higher_forms_without_the_electronic_search": {"r²SCAN": [{"eV_higher": 0.1, "net_spin_moment_mu_B": 1, "new_bonds_angstrom": {"In1–O141": 2.22, "In3–O165": 2.27, "P10–P11": 2.26, "P11–O102": 1.6, "P11–O105": 1.62, "In17–H110": 1.76}, "broken_bonds_angstrom": {"In1–O105": 3.26, "In3–P11": 5.14, "In6–H110": 3.67, "In7–O102": 2.59, "P11–In17": 3.89, "P11–In20": 3.25, "O141–Hf219": 3.28, "O167–Hf197": 3.01}}, {"eV_higher": 0.51, "net_spin_moment_mu_B": 1, "new_bonds_angstrom": {"In1–O141": 2.21, "In3–O165": 2.23, "P10–P11": 2.29, "P11–O102": 1.58, "P11–O105": 1.57}, "broken_bonds_angstrom": {"In1–O105": 3.48, "In3–P11": 4.94, "In7–O102": 2.51, "P11–In17": 3.91, "P11–In20": 2.93, "O105–Hf205": 3.28, "O141–Hf219": 3.41, "O167–Hf197": 3.15}}, {"eV_higher": 0.66, "net_spin_moment_mu_B": 1, "new_bonds_angstrom": {"In1–O141": 2.23, "In4–P9": 2.65, "In7–O190": 2.23, "P10–P11": 2.23, "P10–O102": 1.59, "P10–O105": 1.6}, "broken_bonds_angstrom": {"In1–O105": 3.13, "In4–O154": 2.95, "In4–O190": 3.22, "In5–P10": 4.7, "In7–O102": 2.71, "P10–In18": 3.75, "P10–In21": 3.05, "O109–Hf169": 3.77, "O109–Hf197": 4.15, "O120–Hf144": 3.75, "O141–Hf219": 3.33, "Hf142–O164": 3.25}}, {"eV_higher": 1.58, "net_spin_moment_mu_B": 1, "new_bonds_angstrom": {"In7–O190": 2.32, "P10–P11": 2.23, "P10–O102": 1.59}, "broken_bonds_angstrom": {"In5–P10": 4.53, "P10–In18": 4.35, "P10–In21": 2.91, "O109–Hf169": 3.55, "O109–Hf197": 4.01, "O120–Hf144": 3.42, "Hf142–O164": 3.1}}]}}, {"charge": "+1", "formation_energy_eV": {"r²SCAN": 0.12}, "higher_forms_without_the_electronic_search": {"r²SCAN": [{"eV_higher": 0.04, "net_spin_moment_mu_B": 0, "new_bonds_angstrom": {"In1–O141": 2.22, "In3–In20": 2.94, "P10–P11": 2.27, "P11–O102": 1.59, "P11–O105": 1.62, "In17–H110": 1.74}, "broken_bonds_angstrom": {"In1–O105": 3.27, "In3–P11": 4.01, "In6–H110": 3.85, "In7–O102": 2.73, "P11–In17": 4.02, "P11–In20": 3.2, "O141–Hf219": 3.27, "O167–Hf197": 2.99}}, {"eV_higher": 0.46, "net_spin_moment_mu_B": 0, "new_bonds_angstrom": {"In1–O141": 2.24, "In3–O165": 2.25, "P10–P11": 2.27, "P11–O102": 1.59, "P11–O105": 1.59, "In17–In20": 3.04}, "broken_bonds_angstrom": {"In1–O105": 3.36, "P11–In17": 3.75, "P11–In20": 3.0, "O105–Hf205": 2.98, "O141–Hf219": 3.38, "O167–Hf197": 3.12}}, {"eV_higher": 0.68, "net_spin_moment_mu_B": 0, "new_bonds_angstrom": {"In1–O141": 2.2, "In3–In20": 3.05, "P10–P11": 2.31, "P11–O102": 1.59, "P11–O105": 1.58}, "broken_bonds_angstrom": {"In1–O105": 3.47, "In3–P11": 3.9, "In7–O102": 2.57, "P11–In17": 4.32, "P11–In20": 2.94, "O105–Hf205": 3.08, "O141–Hf219": 3.33, "O167–Hf197": 3.02}}, {"eV_higher": 1.94, "net_spin_moment_mu_B": 0, "new_bonds_angstrom": {"In7–O190": 2.32, "P10–P11": 2.29, "P10–O102": 1.63}, "broken_bonds_angstrom": {"In5–P10": 4.36, "P10–In18": 4.3, "O109–Hf197": 3.0}}]}}, {"charge": "0", "formation_energy_eV": {"r²SCAN": 1.84}, "higher_forms_without_the_electronic_search": {"r²SCAN": [{"eV_higher": 1.11, "net_spin_moment_mu_B": 1, "new_bonds_angstrom": {"In1–O171": 2.49, "In7–O190": 2.23, "P10–O102": 1.58}, "broken_bonds_angstrom": {"In4–O190": 2.79, "In7–O102": 2.9, "P10–In18": 3.96}}, {"net_spin_moment_mu_B": 1, "new_bonds_angstrom": {"In1–O141": 2.18, "P10–Hf205": 3.15, "P11–O105": 1.6}, "broken_bonds_angstrom": {"In1–O105": 3.63, "O105–Hf205": 3.68, "O141–Hf219": 3.41, "O167–Hf197": 3.11}}, {"eV_higher": 2.57, "net_spin_moment_mu_B": 1}]}}, {"charge": "−1", "formation_energy_eV": {"r²SCAN": 2.89}, "higher_forms_without_the_electronic_search": {"r²SCAN": [{"net_spin_moment_mu_B": 0, "new_bonds_angstrom": {"In1–O171": 2.43, "In7–O190": 2.19, "P10–O102": 1.61}, "broken_bonds_angstrom": {"In4–O190": 3.01, "In7–O102": 3.3}}, {"eV_higher": 0.34, "net_spin_moment_mu_B": 0, "new_bonds_angstrom": {"In1–O141": 2.18, "P10–Hf205": 2.91, "P11–O105": 1.6}, "broken_bonds_angstrom": {"In1–O105": 3.65, "O105–Hf205": 3.61, "O141–Hf219": 3.38, "O167–Hf197": 3.04}}, {"eV_higher": 0.42, "net_spin_moment_mu_B": 0, "new_bonds_angstrom": {"P10–O102": 1.67, "P10–Hf205": 3.08}, "broken_bonds_angstrom": {"P10–In18": 3.89}}, {"eV_higher": 1.4, "net_spin_moment_mu_B": 2}]}}, {"charge": "−2", "formation_energy_eV": {"r²SCAN": 4.58}, "higher_forms_without_the_electronic_search": {"r²SCAN": [{"eV_higher": 0.04, "net_spin_moment_mu_B": 1, "new_bonds_angstrom": {"P10–O102": 1.69, "P10–Hf205": 3.07}, "broken_bonds_angstrom": {"P10–In18": 3.24}}, {"eV_higher": 0.27, "net_spin_moment_mu_B": 1, "new_bonds_angstrom": {"In7–O190": 2.29, "P10–Hf205": 3.08, "In21–O102": 2.22}, "broken_bonds_angstrom": {"In4–O190": 2.89, "In21–P29": 3.61}}]}}, {"charge": "−3", "formation_energy_eV": {"r²SCAN": 5.13}, "higher_forms_without_the_electronic_search": {"r²SCAN": [{"eV_higher": 0.03, "net_spin_moment_mu_B": 0, "new_bonds_angstrom": {"P10–Hf205": 2.95}}, {"eV_higher": 0.57, "net_spin_moment_mu_B": 0, "new_bonds_angstrom": {"In4–P9": 2.66, "In7–O190": 2.3, "P10–Hf205": 2.95, "P11–O102": 1.67}, "broken_bonds_angstrom": {"In4–O154": 2.65, "In4–O190": 3.14, "P11–In17": 3.15}}, {"eV_higher": 0.79, "net_spin_moment_mu_B": 0, "new_bonds_angstrom": {"P10–O102": 1.72, "P10–Hf205": 3.03}, "broken_bonds_angstrom": {"In4–O190": 2.72, "P10–In18": 2.99}}]}}], "agreement_of_the_functionals": {"formation_energies_of_one_sign": "6 of 7"}, "run_times": ["r²SCAN relaxation in our DFT code, 2 runs (220 to 221 atoms): 172 to 1,534 s each on 16 vCPUs (AMD EPYC, AMD EPYC 9755).", "search of the defect's forms with the learned potential PET-MAD, 2 runs (220 atoms): 346 to 404 s each on 16 vCPUs (AMD EPYC).", "r²SCAN single point with a search for lower states in our DFT code (221 atoms): 195 s on 32 vCPUs (AMD EPYC).", "r²SCAN rough single points on the proposed forms in our DFT code, 8 runs (220 atoms): 68 to 288 s each on 16 vCPUs (AMD EPYC 9755, Intel Xeon 6975P-C).", "r²SCAN relaxation in our DFT code, 55 runs (220 to 221 atoms): 14 to 35 s each on one H100.", "relaxations with a learned potential, and not DFT, 14 runs (220 atoms): 8 to 18 s each on one shared H100.", "r²SCAN single point with a search for lower states in our DFT code, 10 runs (220 atoms): 17 to 21 s each on one H100.", "HSE06 relaxation in our DFT code (221 atoms): 416 s on 32 vCPUs (AMD EPYC).", "HSE06 single point with a search for lower states in our DFT code (221 atoms): 71 s on one H200.", "HSE06 relaxation in our DFT code, 20 runs (220 to 442 atoms): 25 to 241 s each on one H100.", "HSE06 single point with a search for lower states in our DFT code, 16 runs (220 atoms): 61 to 99 s each on one H100.", "HISS single point with a search for lower states in our DFT code, 7 runs (220 atoms): 76 to 117 s each on one H100.", "HISS single point with a search for lower states in our DFT code (221 atoms): 102 s on one H200.", "TASK single point with a search for lower states in our DFT code, 7 runs (220 atoms): 18 to 30 s each on one H100.", "TASK single point with a search for lower states in our DFT code (221 atoms): 180 s on 32 vCPUs (AMD EPYC)."]}